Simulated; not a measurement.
{"formula": "LaI2Br", "space_group": "Cmcm", "property": "refractive index and optical absorption", "method": {"name": "r²SCAN+rVV10 by independent particles, moved to HSE06's gap, without excitons, local fields, phonons or spin–orbit coupling", "program": "dft", "known_error": "In our tests on 54 crystals with direct gaps over 1.2 eV, it missed the refractive index measured below the gap by 3% on average, while Abbe numbers were about a quarter too high, and absorption near the edge was often only half the measured."}, "notes": ["Local fields would lower the index and the absorption most for light polarised perpendicular to its layers. In our tests on four layered semiconductors, that index less the one within the layers was 0.2 to 0.6 too high, so a large birefringence may be half the real one, and a small one many times too small or of the wrong sign. If p, d or f levels of I form a band edge, spin–orbit coupling mixes them, which can brighten a weak or forbidden transition, though not one that parity forbids, and can shrink the spread between polarisations. r²SCAN+rVV10 misplaces the f levels of La, so the transitions from or to them are unreliable.", "The onsets share the error of HSE06's gap. In our tests on 150 semiconductors to which it gave 1 to 4 eV, HSE06 missed the measured gap by 0.3 eV on average, and was up to about 1 eV too narrow in ionic ones.", "Coordinates of k are in the reciprocal axes of the conventional cell.", "The remaining notes are on the crystal's structure and ground state.", "The gap of a halide in r²SCAN+rVV10 is typically 25 to 35% too narrow, by our tests.", "With spin–orbit coupling a gap in r²SCAN+rVV10 is usually too narrow, so it needn't be nearer the real one than the gap without."], "caution": "Some of these results are doubtful; see the notes after them.", "values": {"refractive_index_at_long_wavelengths": 2.18, "electronic_permittivity": 4.75, "refractive_index_at_589_nm": 2.28, "refractive_index_at_589_nm_by_polarisation": {"along a": 2.3, "along b": 2.18, "along c": 2.35}, "birefringence_at_long_wavelengths": 0.136, "birefringence_at_589_nm": 0.169, "abbe_number": 16, "onset_of_direct_absorption_at_1_per_μm_eV": 3.7, "onset_above_band_gap_eV": 0.51, "onset_of_direct_absorption_at_10_per_μm_eV": 3.84, "direct_absorption_at_589_nm_per_μm": 0, "efficiency_of_an_ideal_solar_cell_0.5_μm_thick_by_direct_absorption_percent": 0.6}, "structure": {"cell": {"a": 4.335, "b": 13.704, "c": 9.965}, "sites": [["La", "4c", 0, 0.2399, 0.25], ["I", "8f", 0, 0.1387, 0.5634], ["Br", "4c", 0, 0.5925, 0.25]], "relaxed_in": "r²SCAN+rVV10", "starting_structure": "a calculated one, made by putting other elements into a structure from the Materials Project or the Crystallography Open Database and relaxing it with the learned potential PET-OMat"}, "ground_state": {"method": "r²SCAN+rVV10", "program": "dft", "energy_above_hull_meV_per_atom": 8, "magnetic_order": "none"}, "notes_on_the_results": {"notes": ["Every transition is moved up by 0.59 eV, which makes the least direct gap 3.35 eV, as in HSE06. The band gap in HSE06 is 3.19 eV, and without phonons nothing is absorbed between the two.", "The transition across r²SCAN+rVV10's least direct gap, at the zone-boundary point k = (0, 1, 0), is forbidden or nearly so: its Kane energy 2|p|²/m is under 0.01 eV. The first transition at that point whose mean Kane energy is 1 eV or more lies 0.56 eV higher.", "Direct absorption that is under 1 per μm, but can still matter in a thick piece, begins at the least direct gap of 3.35 eV.", "Some polarisation reaches 1 per μm at 3.69 eV, and at 3.77 eV all of them do, a spread of 0.08 eV. By axis, it is first reached at 3.69 eV along a, 3.77 eV along b and 3.69 eV along c.", "Up to 10 eV, the mean ε₂, smoothed by 0.1 eV, has a peak of 9.0 at 6.2 eV.", "Sunlight (AM1.5G) offers 1.1 mA/cm² above the band gap of 3.19 eV, of which a film 500 nm thick on a mirror, with no reflection at its front, absorbs 0.2 by direct transitions. With only the radiative loss of a perfect absorber with that gap, a film's efficiency would be 0.6%.", "Spin–orbit coupling, which is left out, narrows the least direct gap by 0.18 eV, and may move the onsets by as much."]}, "run_times": {"this_property": ["HSE06 single point (8 atoms, 48 k-points): 11 s on 16 vCPUs (AMD EPYC).", "r²SCAN+rVV10 single point with independent-particle optics (8 atoms, 81 k-points, 127 bands, k·p interpolation between the k-points): 2.1 min on 4 vCPUs (Intel Xeon).", "r²SCAN+rVV10 single point with independent-particle optics (8 atoms, 81 k-points, 1 k-point for the optics, 45 empty bands): 46 s on 4 vCPUs (Intel Xeon).", "Together these used 14 vCPU-minutes."]}}